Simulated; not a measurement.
{"formula": "Hf2PdAg3", "space_group": "P4mm", "property": "a calculation that gave no result", "of": {"calculation": "magnetocrystalline anisotropy", "settings": {"functional": "r2SCAN", "self-consistent": false}}, "method": {"name": "magnetocrystalline anisotropy, for the crystal as relaxed in r²SCAN", "program": "dft"}, "notes": ["The remaining notes are on the crystal's structure and ground state.", "r²SCAN can give a metal moments that are too large, or that the real one lacks, and can choose the wrong order."], "caution": "The crystal's structure or ground state is in some doubt; see the notes after the results.", "structure": {"cell": {"a": 3.496, "c": 8.822}, "sites": [["Hf", "1a", 0, 0, 0], ["Hf", "1b", 0.5, 0.5, 0.4841], ["Pd", "1a", 0, 0, 0.3344], ["Ag", "1a", 0, 0, 0.6636], ["Ag", "1b", 0.5, 0.5, 0.1655], ["Ag", "1b", 0.5, 0.5, 0.824]], "relaxed_in": "r²SCAN", "starting_structure": "a calculated one from the Open Quantum Materials Database"}, "ground_state": {"method": "r²SCAN", "program": "dft", "energy_above_hull_meV_per_atom": 40, "magnetic_order": "antiferromagnetic", "kind_of_order_is_decided_in_this_method": false}, "notes_on_the_results": {"notes": ["The anisotropy is not settled, since the spins' response to spin–orbit coupling could not be solved.", "The remaining notes are on the crystal's structure and ground state.", "The magnetic order is undecided, since the lowest states are too close to rank with confidence."]}, "run_times": {"this_calculation": ["r²SCAN single point with force-theorem magnetic anisotropy, stopped by an error (12 atoms, 363 k-points, spin-polarised): 1.8 min on 16 vCPUs (AMD EPYC)."]}}